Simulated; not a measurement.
{"formula": "Ba2Pd6InAs", "space_group": "R-3m", "property": "optical response and colour of a metal", "method": {"name": "r²SCAN", "program": "dft", "known_error": "In our tests on 21 metals, its reflectance near 633 nm missed the measured one by 4 percentage points in the median, but by 19 to 28 in copper, TiN and AuAl₂, and in an earlier test by 38 in VN."}, "notes": ["The spectrum is that of independent particles, without local fields or spin–orbit coupling. The free electrons' damping isn't calculated, but taken as 0.1 eV. The transitions between bands are smeared by 0.1 eV, and their lifetimes, which would smooth peaks and dips, are left out.", "A reflectance is a flat surface's at normal incidence, and the colour is that of its mirror reflection in daylight. They and ε are means over polarisations. The film is free-standing and has that mean ε, and the sunlight is AM1.5G. The sphere is far smaller than the wavelength, and a value for a range is a mean over photon energy."], "caution": "Some of these results are doubtful; see the notes after them.", "values": {"unscreened_plasma_energy_of_free_electrons_eV": null, "polarisation_of_plasmon_and_onset": "none, as they are those of the mean ε", "lowest_plasmon_eV": null, "interband_onset_eV": null, "reflectance_percent": {"450 nm": 52, "550 nm": 50, "633 nm": 48, "650 nm": 48}, "permittivity_at_633_nm": {"ε1": 2.7, "ε2": 16}, "interband_ε2": {"0.5 eV": 31, "0.75 eV": 37, "1 eV": 33, "1.25 eV": 24, "1.5 eV": 19, "2 eV": 16, "3 eV": 8.5, "5 eV": 4.6}, "colour_CIELAB": {"L*": 76, "a*": 0, "b*": -2, "C*": 2}, "sunlight_absorbed_by_an_opaque_piece_percent": 48, "daylight_through_a_10_nm_film_percent": 28, "width_of_hyperbolic_range_eV": 0.0, "absorption_of_a_small_sphere_in_water_um2_per_um3": {"400 to 700 nm": 20, "700 to 1350 nm": 5.6}, "mean_interband_ε2_from_800_to_2500_nm": 29}, "structure": {"cell": {"a": 6.684, "c": 17.975}, "sites": [["Ba", "6c", 0, 0, 0.2791], ["Pd", "18h", 0.1373, 0.8627, 0.1179], ["In", "3a", 0, 0, 0], ["As", "3b", 0, 0, 0.5]], "relaxed_in": "r²SCAN", "starting_structure": "a calculated one from the Alexandria database"}, "ground_state": {"method": "r²SCAN", "program": "dft", "energy_above_hull_meV_per_atom": 50, "magnetic_order": "none"}, "notes_on_the_results": {"notes": ["In this method it is a semimetal, whose few free carriers depend on how the Fermi level is smeared. Their plasma energy comes out about 1.1 eV (1.2 across c and 0.9 along c), which is too rough to count as a value, and the plasmon gets none either.", "Up to 8 eV, the mean ε₂ of the transitions between bands has a local peak of 37 at 0.8 eV. It is already over 1 at 0.3 eV, the lowest energy that is looked at, so no onset is given.", "At 633 nm, depending on the polarisation, it reflects 50% across c and 45% along c, a contrast of 5 points.", "The absorption of a small sphere of it in water has no strong, clear peak between 0.5 and 5 eV, but rises to 65 μm² per μm³ by 5 eV. The sphere's plasmon needs ε₁ near −3.5 and a small ε₂.", "From 1.79 eV to 2.38 eV, ε₁ is negative for one polarisation and positive for another, and that is the widest of several such stretches. But to count as hyperbolic it has to be larger in size than ε₂ in both, and no such range is 0.05 eV wide. Within that stretch it comes nearest at 2.20 eV, where ε is −1.1 + 14i across c and 7.7 + 21i along c."]}, "run_times": {"this_property": ["r²SCAN single point with independent-particle optics (10 atoms, 320 k-points, 186 bands, k·p interpolation between the k-points): 3.0 min on 4 vCPUs (AMD EPYC)."]}}